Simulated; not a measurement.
{"formula": "YbPd(CO3)2", "space_group": "P-1", "property": "band gap", "method": {"name": "HSE06, without phonons or spin–orbit coupling", "program": "dft", "known_error": "In our one test on a magnet of a 4d or 5d metal HSE06's gap was about 2 eV wider than the measured one, and in 44 magnetic insulators of 3d metals it missed by 0.7 eV on average."}, "notes": ["The least direct gap is taken within one spin.", "HSE06 with spin–orbit coupling isn't set up here for magnets.", "Spin–orbit coupling, which is left out, splits a partly filled f shell, and may change this gap markedly.", "Coordinates of k are in the reciprocal axes of the conventional cell.", "The remaining notes are on the crystal's structure and ground state.", "r²SCAN binds trivalent Yb too weakly, by about 0.6 eV for each Yb atom beyond its usual error, and divalent YbCl₂ by 0.4, in our tests against measurement. It also puts Yb's filled 4f levels too high, which narrows the gap of a compound of divalent Yb or closes it.", "r²SCAN can give a metal moments that are too large, or that the real one lacks, and can choose the wrong order."], "caution": "Some of these results are doubtful; see the notes after them.", "structure": {"cell": {"a": 4.739, "b": 5.099, "c": 5.845, "alpha": 92.46, "beta": 107.32, "gamma": 114.46}, "sites": [["Yb", "1a", 0, 0, 0], ["Pd", "1g", 0, 0.5, 0.5], ["C", "2i", 0.4719, 0.6843, 0.2394], ["O", "2i", 0.247, 0.3019, 0.7569], ["O", "2i", 0.252, 0.4408, 0.2655], ["O", "2i", 0.4179, 0.9037, 0.2057]], "relaxed_in": "r²SCAN", "starting_structure": "a calculated one from the Alexandria database"}, "values": {"band_gap_eV": 0.91, "gap_type": "indirect", "valence_top_at": "zone-boundary point k = (0, 0.5, 0)", "conduction_bottom_at": "zone-boundary point k = (0, 0.5, −0.5)", "least_direct_gap_eV": 0.96, "least_direct_gap_at": "zone-boundary point k = (0, 0.5, 0)", "band_gap_with_spin_orbit_eV": null, "sizes_of_the_largest_moments_within_atomic_spheres_μB": {"Yb": 0.96, "Pd": 0.74}}, "ground_state": {"method": "r²SCAN", "program": "dft", "energy_above_hull_meV_per_atom": 48, "band_gap_eV": 0.0, "band_gap_with_spin_orbit_eV": 0.0, "magnetic_order": "ferrimagnetic"}, "notes_on_the_results": {"notes": ["Both edges belong to the spin of the negative moments.", "HSE06 can hold up moments and open a false gap in a compound of a 4d or 5d metal that is really a metal, as many ruthenates and molybdates are.", "The structure was relaxed as a metal's, since r²SCAN leaves it no gap.", "The remaining notes are on the crystal's structure and ground state.", "Started from a learned potential's guess instead, DFT relaxes the crystal into another form, with space group P-1 and 12.23 Å³ per atom, which is 3 meV per atom lower.", "With an open 4f shell on Yb, the crystal may really have a gap: in our tests r²SCAN left none in NaYbS₂, to which HSE06 gave 2.2 eV.", "Spin–orbit coupling takes the ground state's density of states at the Fermi level from 0.50 to 0.93 per eV per atom. So large a change may come from a sharp peak, and is then unreliable."]}, "run_times": {"this_property": ["HSE06 single point with band energies, 3 runs (10 atoms, 150 k-points, spin-polarised): from 14 min (bands at 7 k-points) to 40 min (bands at 16 k-points) on 16 vCPUs (Intel Xeon), summing to 77 min.", "PBEsol+U single point, 2 runs (10 atoms, 3×3×3 k-mesh, spin-polarised): 18 to 21 s each on 4 vCPUs (Intel Xeon).", "PBEsol+U search for the lowest filling of the orbitals (10 atoms, 3×3×3 k-mesh, spin-polarised, light settings): 48 s on 4 vCPUs (Intel Xeon).", "Together these used 21 vCPU-hours."]}}